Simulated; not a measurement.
{"formula": "LiH", "space_group": "Fm-3m", "property": "relaxed structure and ground state", "method": {"name": "r²SCAN0", "program": "dft", "in_general": "The crystal is relaxed with density functional theory in a plane-wave PAW code, using r²SCAN0, a hybrid of r²SCAN with a quarter of exact exchange, with spin. DFT starts from a learned potential's guess (PET-MAD or PET-OMat) where that lies near the starting structure, and from the starting structure too where the guess goes far. A few collinear magnetic orders are tried wherever a moment survives, and the relaxation keeps the starting symmetry unless such an order lowers it. All this is at 0 K, for perfectly ordered crystals, without zero-point energy, spin–orbit coupling, a Hubbard U or long-range dispersion forces. Here r²SCAN relaxes each crystal first and searches its magnetic orders. r²SCAN0 then relaxes it again on a coarser k-mesh, and its energy is corrected to the usual mesh by the change that r²SCAN shows between the two. In HSE06, where we tested it, that leaves an error of about 2 meV per atom in an insulator, and up to 20 in a metal. Where both functionals give a crystal no moments and a gap of over 0.15 eV, and r²SCAN shows that the coarser mesh displaces its structure, that is corrected in the same way."}, "structure": {"cell": {"a": 3.993}, "sites": [["Li", "4a", 0, 0, 0], ["H", "4b", 0.5, 0.5, 0.5]], "relaxed_in": "r²SCAN0", "starting_structure": "a measured one, of the deuterated compound, from the Crystallography Open Database", "before_relaxation": {"space_group": "Fm-3m", "cell": {"a": 4.074}, "sites": [["Li", "4a", 0, 0, 0], ["H", "4b", 0.5, 0.5, 0.5]]}}, "values": {"volume_Å3_per_atom": 7.96, "density_g_per_cm3": 0.83, "formation_energy_eV_per_atom": -0.496, "band_gap_eV": 5.08, "least_direct_gap_eV": 5.08, "magnetic_order": "none"}, "measured": ["Measured at an unlisted temperature: a = 4.074 Å (Wu et al., Acta Crystallographica B, 2007; COD 2102764). That crystal had deuterium in place of hydrogen. The relaxed volume is 5.8% smaller."], "notes_on_the_results": {"notes": ["Relaxed LiH: space group Fm-3m, 2 atoms in the primitive cell, 7.96 Å³ per atom, 0.83 g/cm³", "Neighbours: Li has 6 H at 2.00 Å [LiH₆ octahedron]. H has 6 Li at 2.00 Å. The shortest Li–Li distance is 2.82 Å.", "Formation energy: −0.496 eV per atom, from bcc Li (space group Im-3m) and H₂ molecules.", "Magnetism: no moments.", "r²SCAN had relaxed the crystal to 8.04 Å³ per atom.", "Band gap (r²SCAN0): 5.08 eV, direct, at X. On this structure r²SCAN's gap is 3.62 eV, and direct."]}, "run_times": {"this_calculation": ["r²SCAN single point, 4 runs (2 atoms): from 1 s (8×8×8 k-mesh, spin-polarised) to 1 s (6×6×6 k-mesh) on 4 vCPUs (Intel Xeon), summing to 4 s.", "r²SCAN relaxation (2 atoms, 8×8×8 k-mesh, 3 steps): 1 s on 4 vCPUs (Intel Xeon).", "r²SCAN0 relaxation (2 atoms, 6×6×6 k-mesh, 4 steps): 3 s on 16 vCPUs (Intel Xeon).", "r²SCAN single point with band energies, 2 runs (2 atoms, 8×8×8 k-mesh): 1 s (bands at 133 k-points) and 1 s (bands at 12 k-points) on 4 vCPUs (Intel Xeon).", "r²SCAN0 single point with band energies (2 atoms, 7×7×7 k-mesh, bands at 1 k-point): 1 s on 16 vCPUs (Intel Xeon).", "Together these used 92 vCPU-seconds."]}}